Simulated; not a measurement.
{"formula": "Mg7Si8O22F2", "space_group": "Pnnm", "property": "spin–orbit splittings at the band edges", "method": {"name": "r²SCAN with spin–orbit coupling", "program": "dft", "known_error": "In our tests on 11 semiconductors with no atom heavier than tellurium, r²SCAN's split-off energies were typically 5% under the measured ones (in Carrier and Wei, arXiv:cond-mat/0403409), while its gaps are usually too narrow, and its spin splittings have had only one test against measurement (Sakano et al., arXiv:1205.3005)."}, "notes": ["The bands, and so the gap, were made self-consistent with spin–orbit coupling, with no atom moved.", "The crystal has an inversion, which with time reversal keeps every level twofold, so no band's spins are split.", "The remaining notes are on the crystal's structure and ground state.", "The gap in r²SCAN is typically 20 to 30% too narrow, by our tests."], "structure": {"cell": {"a": 5.303, "b": 9.352, "c": 17.848}, "sites": [["Mg", "2a", 0, 0, 0], ["Mg", "4e", 0, 0, 0.1773], ["Mg", "4f", 0, 0.5, 0.2408], ["Mg", "4f", 0, 0.5, 0.4117], ["Si", "8h", 0.1723, 0.2062, 0.3287], ["Si", "8h", 0.1754, 0.2862, 0.0845], ["O", "4g", 0.1453, 0.3453, 0], ["O", "8h", 0.0556, 0.65, 0.1352], ["O", "8h", 0.0639, 0.8448, 0.3803], ["O", "8h", 0.1672, 0.1131, 0.0853], ["O", "8h", 0.1702, 0.3802, 0.3259], ["O", "8h", 0.1824, 0.1218, 0.2511], ["F", "4g", 0.3357, 0.8963, 0]], "relaxed_in": "r²SCAN", "starting_structure": "a calculated one from the Alexandria database"}, "values": {"r²SCAN_gap_without_the_coupling_eV": 5.81, "r²SCAN_gap_with_the_coupling_eV": 5.81, "valence_top_at": "Γ", "conduction_bottom_at": "Γ", "valence_spin_splitting_meV": 0, "valence_spin_splitting_coefficient_α_eV_Å": 0, "conduction_spin_splitting_meV": 0, "conduction_spin_splitting_coefficient_α_eV_Å": 0}, "ground_state": {"method": "r²SCAN", "program": "dft", "energy_above_hull_meV_per_atom": 0, "magnetic_order": "none"}, "notes_on_the_results": {"notes": ["Without the coupling, neither edge is a threefold level that lies clear of the other bands, so no split-off energy is given."]}, "run_times": {"this_property": ["r²SCAN+SOC single point with band energies (78 atoms, 12 k-points, with a search for the band edges over many further k-points): 62 s on 16 vCPUs (AMD EPYC)."]}}